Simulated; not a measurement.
{"formula": "Sc3O3(PO4)", "space_group": "R3m", "property": "band gap", "method": {"name": "HSE06, without phonons or spin–orbit coupling, but for the values that name the coupling", "program": "dft"}, "notes": ["Coordinates of k are in the reciprocal axes of the conventional cell."], "structure": {"cell": {"a": 8.317, "c": 7.214}, "sites": [["Sc", "9b", 0.1317, 0.8683, 0], ["P", "3a", 0, 0, 0.5974], ["O", "3a", 0, 0, 0.8158], ["O", "9b", 0.2079, 0.7921, 0.7694], ["O", "9b", 0.2321, 0.7679, 0.1987]], "relaxed_in": "r²SCAN", "starting_structure": "a calculated one from the Open Quantum Materials Database"}, "values": {"band_gap_eV": 6.63, "gap_type": "indirect", "valence_top_at": "zone-boundary point k = (0.5, 0, 0.5)", "conduction_bottom_at": "zone-boundary point k = (0, 1, 0.5)", "least_direct_gap_eV": 6.9, "least_direct_gap_at": "zone-boundary point k = (0, 1, 0.5)", "band_gap_with_spin_orbit_eV": 6.63}, "ground_state": {"method": "r²SCAN", "program": "dft", "energy_above_hull_meV_per_atom": 79, "band_gap_eV": 5.29, "magnetic_order": "none"}, "notes_on_the_results": {"notes": ["Spin–orbit coupling doesn't change the gap in r²SCAN on this structure, and so is taken not to change HSE06's."], "on_the_method": {"known_error": "In our tests on 19 crystals other than halides to which it gave over 6 eV, HSE06 missed the measured gap, mostly an edge of absorption, by 0.65 eV on average, and was usually too narrow."}}, "run_times": {"this_property": ["HSE06 single point with band energies (11 atoms, 54 k-points, bands at 3 k-points): 15 s on 16 vCPUs (AMD EPYC).", "r²SCAN+SOC single point with band energies (11 atoms, 80 k-points, with a search for the band edges over many further k-points): 21 s on 16 vCPUs (AMD EPYC).", "Together these used 9.6 vCPU-minutes.", "Of these, the runs added for a study of the band edges with spin–orbit coupling (methods run: r²SCAN+SOC) used 5.6 vCPU-minutes.", "A calculation may also rest on runs that weren't added for it."]}}